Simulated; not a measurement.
{"formula": "Na2LiAlH6", "space_group": "Fm-3m", "property": "phonon spectrum", "method": {"name": "harmonic phonons by finite displacements in r²SCAN", "program": "Our DFT code for the forces and phonopy 4.13 for the interpolation, with our own scripts for the force constants and sums", "known_error": "In our tests of r²SCAN, 11 of 136 crystals with a measured structure had an imaginary mode, and in 7 crystals whose lowest mode was at 20i to 73i cm⁻¹, VASP's lay within 9 cm⁻¹ of it."}, "notes": ["The force constants are from frozen waves at 8 distinct wavevectors, on a superlattice that is at least 20 Å across.", "The LO–TO splitting is from Born charges and ε∞ found by perturbation theory in our DFT code with r²SCAN.", "The zone's boundary is listed only where a wave doubles the cell.", "The dispersion's lines are in the reciprocal axes of the conventional cell, and run from Γ up to the wave that doubles the primitive cell. At ζ = 0 the longitudinal modes have their shift for that direction.", "A negative frequency is an imaginary one.", "The remaining notes are on the crystal's structure and ground state.", "The gap in r²SCAN is typically 20 to 30% too narrow, by our tests."], "caution": "Some of these results are doubtful; see the notes after them.", "values": {"has_imaginary_modes": true, "most_imaginary_frequency_cm-1": -291, "most_imaginary_at": "Γ", "highest_frequency_cm-1": 1702, "optical_frequencies_at_gamma_cm-1": [-291, -291, -291, 143, 143, 143, 174, 174, 174, 384, 384, 384, 740, 740, 740, 753, 753, 753, 978, 978, 978, 1327, 1327, 1471, 1471, 1471, 1702], "frequencies_at_zone_boundary_cm-1": {"X": [-274, 119, 119, 119, 132, 132, 189, 200, 200, 243, 335, 355, 355, 484, 484, 741, 741, 771, 865, 865, 879, 879, 969, 985, 1305, 1464, 1467, 1467, 1547, 1685], "L": [115, 115, 124, 124, 137, 149, 195, 195, 234, 234, 250, 254, 374, 409, 409, 686, 731, 731, 843, 843, 927, 927, 978, 978, 1361, 1361, 1442, 1442, 1617, 1688]}, "dispersion_cm-1": {"(ζ, 0, 0)": {"ζ = 0": [-291, -291, -291, 0, 0, 0, 143, 143, 143, 174, 174, 216, 384, 384, 409, 740, 740, 753, 753, 753, 978, 978, 978, 979, 1327, 1327, 1471, 1471, 1591, 1702], "ζ = 1/2": [-282, 93, 93, 131, 137, 137, 137, 179, 179, 238, 238, 241, 364, 405, 405, 746, 746, 763, 779, 779, 952, 952, 973, 981, 1316, 1383, 1469, 1469, 1582, 1694], "ζ = 1": [-274, 119, 119, 119, 132, 132, 189, 200, 200, 243, 335, 355, 355, 484, 484, 741, 741, 771, 865, 865, 879, 879, 969, 985, 1305, 1464, 1467, 1467, 1547, 1685]}, "(ζ, ζ, 0)": {"ζ = 0": [-291, -291, -291, 0, 0, 0, 143, 143, 143, 174, 174, 216, 384, 384, 409, 740, 740, 753, 753, 753, 978, 978, 978, 979, 1327, 1327, 1471, 1471, 1591, 1702], "ζ = 1/2": [105, 111, 126, 132, 141, 155, 197, 198, 238, 238, 242, 247, 368, 391, 419, 710, 761, 793, 797, 807, 919, 937, 977, 978, 1359, 1361, 1442, 1467, 1601, 1688], "ζ = 1": [-274, 119, 119, 119, 132, 132, 189, 200, 200, 243, 335, 355, 355, 484, 484, 741, 741, 771, 865, 865, 879, 879, 969, 985, 1305, 1464, 1467, 1467, 1547, 1685]}, "(ζ, ζ, ζ)": {"ζ = 0": [-291, -291, -291, 0, 0, 0, 143, 143, 143, 174, 174, 216, 384, 384, 409, 740, 740, 753, 753, 753, 978, 978, 978, 979, 1327, 1327, 1471, 1471, 1591, 1702], "ζ = 1/4": [-129, -86, -86, 78, 78, 131, 137, 138, 138, 187, 187, 216, 390, 390, 397, 724, 738, 738, 789, 789, 960, 960, 978, 979, 1341, 1341, 1459, 1459, 1603, 1696], "ζ = 1/2": [115, 115, 124, 124, 137, 149, 195, 195, 234, 234, 250, 254, 374, 409, 409, 686, 731, 731, 843, 843, 927, 927, 978, 978, 1361, 1361, 1442, 1442, 1617, 1688]}}, "density_of_states": {"bin_width_cm-1": 100, "percent_of_modes": [2, 23, 10, 8, 5, 0, 0, 11, 7, 12, 0, 0, 0, 6, 8, 2, 4, 0], "percent_imaginary": 2.1}, "mean_frequency_cm-1": null, "zero_point_energy_meV_per_atom": null, "vibrational_entropy_J_per_K_mol_atoms": null, "isochoric_heat_capacity_J_per_K_mol_atoms": null}, "structure": {"cell": {"a": 7.29}, "sites": [["Na", "8c", 0.25, 0.25, 0.25], ["Li", "4a", 0, 0, 0], ["Al", "4b", 0.5, 0.5, 0.5], ["H", "24e", 0.2617, 0, 0]], "relaxed_in": "r²SCAN", "starting_structure": "a calculated one from the Materials Project"}, "ground_state": {"method": "r²SCAN", "program": "our DFT code", "energy_above_hull_meV_per_atom": 0, "magnetic_order": "none"}, "notes_on_the_results": {"notes": ["There are imaginary modes at 5 of the 8 wavevectors that were calculated. The lowest calculated mode is 291i cm⁻¹ at Γ. It has 100% of its kinetic energy on H. H moves furthest. So the crystal would distort at 0 K, unless zero-point motion prevents it. Heat can make such a structure stable, which harmonic phonons can't show.", "The optical frequencies at Γ are without the shift of the longitudinal modes, which takes none above the highest.", "The sums over the modes don't count as values, since they need every mode to be real. With every imaginary mode, which is 2.1% of all, taken as a real one of the same size, the sums over the zone give a mean frequency of 664 cm⁻¹, a zero-point energy of 123.5 meV per atom, and at 298 K an entropy of 14.6 and a heat capacity of 13.6 J/(K·mol of atoms). The lowest gap in the spectrum runs from 484 to 686 cm⁻¹."]}, "run_times": {"this_property": ["Our DFT code, r²SCAN single point, 5 runs (10 atoms, 256 k-points): 5 to 15 s each on 4 vCPUs (AMD EPYC), summing to 55 s.", "Our DFT code, r²SCAN single point, 33 runs: from 7 s (20 atoms, 128 k-points) to 31 s (40 atoms, 64 k-points) on 16 vCPUs, summing to 7.3 min.", "Our DFT code, r²SCAN DFPT permittivity and Born charges with their ground state (10 atoms, 5×5×5 k-mesh, further k-points of its own for the field's response): 8 s on 4 vCPUs (AMD EPYC).", "phonopy, phonon spectrum and thermal properties from given force constants (10 atoms): 3 s on 4 vCPUs (AMD EPYC).", "phonopy, phonon density of states from given force constants (10 atoms): 6 s on 4 vCPUs (AMD EPYC).", "phonopy, phonon dispersion from given force constants (10 atoms): 3 s on 4 vCPUs (AMD EPYC).", "Together these used 2.0 vCPU-hours."]}}